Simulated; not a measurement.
{"formula": "Si3N4", "space_group": "P31c", "property": "a dopant's or impurity's charge states, levels and formation energy", "of": {"defect": "interstitial Cr"}, "series": ["Guests between the atoms in Si3N4 (P31c)", "Cr between the atoms in different crystals"], "results": {"r²SCAN": {"method": {"name": "r²SCAN supercell at one k-point, searched from several starting structures in PBEsol, with more supplied afterwards, corrected for its size, and set against HSE06's band edges, with the energies of the states that are stable or nearly so from a larger supercell of 168 atoms", "program": "VASP 6.6.1 for the supercells and the alignment of the band edges, and our DFT code for the host's permittivities, gap in HSE06 and competing phases, with our own scripts for the search, the relaxations and the size correction", "known_error": "As it's run here, against 10 measured levels of interstitials (all in Si or Ge), this method was 0.08 eV off on average, or 7% of the gap (18% at worst), where guessing mid-gap is 27% off. Any that it didn't find in the gap (2) count as at its edge. That passed our mark. The tests of the method as it's run here weren't blind: the calculation, and our rules for which values count, were refined after results on those cases had been seen, though nothing was fitted to them. Formation energies were checked only for 8 interstitial 3d metals in Si, and were 0.43 eV (16%) from measured ones on average, and mostly too low.", "formation_energies": "They are VASP's, all lowered by 0.02 eV, which is our DFT code's difference from it on single points at a charge of +1, each with its own elements. That is because VASP's PAW files here are lighter."}, "values": {"host_band_gap_in_HSE06_eV": 6.13, "stable_charges": [3, 2, 1, -3], "transition_levels": [{"charges": "+3/+2", "above_valence_band_eV": 0.09, "below_conduction_band_eV": 6.04}, {"charges": "+2/+1", "above_valence_band_eV": 2.08, "below_conduction_band_eV": 4.06}, {"charges": "+1/-3", "above_valence_band_eV": 5.16, "below_conduction_band_eV": 0.98}], "formation_energy_with_fermi_level_at_valence_band_top_eV": {"+3": -2.5, "+2": -2.41, "+1": -0.34, "0": 5.01, "-1": 10.28, "-2": 15.77, "-3": 20.29}, "formation_energy_with_fermi_level_in_mid_gap_eV": 2.73, "growth_for_these_energies": {"favours_the_defect": "most", "chemical_potentials_from_elements_at_0_K_eV": {"Cr": 0.0}, "in_equilibrium_with": ["elemental Cr"]}, "unpaired_electrons": {"+3": 3, "+2": 4, "+1": 5, "-3": 3}, "capture_of_a_carrier": {"charge_before": 2, "captures": "electron", "zero_phonon_line_eV": 4.06, "relaxation_energy_eV": 1.03, "mean_phonon_energy_meV": 64, "huang_rhys_factor": 16.2, "classical_barrier_to_nonradiative_capture_eV": 2.22, "emission_peak_if_radiative_eV": 3.03, "emission_width_at_300_K_eV": 0.66}, "further_charges_may_be_stable": true}, "bader_charges": {"method": "Bader's partition of r²SCAN's density in our DFT code, on VASP's structures and spins, in units of e. They are usually much smaller than formal charges.", "by_the_cell's_charge": {"+3": {"guest": 1.63, "nearest_neighbours": [{"element": "Si", "count": 1, "mean_charge": 3.18, "in_the_perfect_crystal": 3.21}, {"element": "N", "count": 5, "mean_charge": -2.27, "in_the_perfect_crystal": -2.41}]}, "+2": {"guest": 1.35, "nearest_neighbours": [{"element": "Si", "count": 1, "mean_charge": 3.19, "in_the_perfect_crystal": 3.21}, {"element": "N", "count": 4, "mean_charge": -2.35, "in_the_perfect_crystal": -2.41}]}, "+1": {"guest": 0.92, "nearest_neighbours": [{"element": "N", "count": 7, "mean_charge": -2.41, "in_the_perfect_crystal": -2.41}]}, "−3": {"guest": 0.48, "nearest_neighbours": [{"element": "Si", "count": 4, "mean_charge": 2.5, "in_the_perfect_crystal": 3.21}, {"element": "N", "count": 3, "mean_charge": -2.38, "in_the_perfect_crystal": -2.41}]}}}, "second_code": {"method": "Our DFT code repeated the stable states in r²SCAN as single points on VASP's structures and spins, with its own PAW files and its own energies of the elements. It then searched each for a lower electronic state, with the spin free and the atoms held. The structures, the band edges, any change in a larger supercell and any hydrogen-like estimate are taken from the first calculation, so those aren't checked.", "levels_above_valence_band": {"(+3/+2)": {"VASP_eV": 0.09, "dft_eV": 0.14, "difference_as_percent_of_the_gap": 0.8}, "(+2/+1)": {"VASP_eV": 2.08, "dft_eV": 2.11, "difference_as_percent_of_the_gap": 0.5}, "(+1/−3)": {"VASP_eV": 5.16, "dft_eV": 5.13, "difference_as_percent_of_the_gap": -0.4}}, "formation_energy_from_the_elements_in_mid_gap": {"VASP_eV": 2.75, "dft_eV": 2.73, "difference_as_percent": -0.6}, "search_by_charge": {"+3": "It found no state more than 0.05 eV lower.", "+2": "It found no state more than 0.05 eV lower.", "+1": "It found no state more than 0.05 eV lower.", "−3": "It found no state more than 0.05 eV lower."}}}, "HSE06": {"method": {"name": "HSE06 supercell at one k-point, with the atoms relaxed from where r²SCAN left them after a search in PBEsol, and also from where the other hybrid did, and from the structures that were supplied afterwards, and corrected for its size, with r²SCAN's changes of energy in a larger supercell of 168 atoms", "program": "Our DFT code, after the semilocal runs in VASP 6.6.1, with our own scripts for the search, the relaxations and the size correction", "known_error": "As it's run here, against 9 measured levels of interstitials (all in Si or Ge), this method was 0.13 eV off on average, or 12% of the gap (28% at worst), where guessing mid-gap is 26% off. Any that it didn't find in the gap (2) count as at its edge. That missed our pass mark, since it lacked over a fifth of the levels. It gave no value for 1 more. The tests of the method as it's run here weren't blind: the calculation, and our rules for which values count, were refined after results on those cases had been seen, though nothing was fitted to them."}, "values": {"host_band_gap_eV": 6.13, "stable_charges": [2, 1, -3], "transition_levels": [{"charges": "+2/+1", "above_valence_band_eV": 2.02, "below_conduction_band_eV": 4.11}, {"charges": "+1/-3", "above_valence_band_eV": 5.14, "below_conduction_band_eV": 0.99}], "capture_of_a_carrier": {"charge_before": 2, "captures": "electron", "zero_phonon_line_eV": 4.11, "relaxation_energy_eV": 1.08, "mean_phonon_energy_meV": 67, "huang_rhys_factor": 16.2, "classical_barrier_to_nonradiative_capture_eV": 2.11, "emission_peak_if_radiative_eV": 3.02, "emission_width_at_300_K_eV": 0.68}, "further_charges_may_be_stable": true}, "second_code": {"method": "For a random sample, VASP repeated this study in HSE06 with its own PAW files, from the same structures of r²SCAN's and those that were supplied, which it relaxed. It shares the host's gap, the step from the supercell's k-point to the valence-band top, the permittivity and r²SCAN's changes in a larger supercell. It tried only the spins that those structures had, and made no search for a lower state.", "levels_above_valence_band": {"(+2/+1)": {"dft_eV": 2.02, "VASP_eV": 2.01, "difference_as_percent_of_the_gap": -0.3}, "(+1/−3)": {"dft_eV": 5.14, "VASP_eV": 5.16, "difference_as_percent_of_the_gap": 0.3}}, "formation_energy_from_the_elements_in_mid_gap": {"dft_eV": 2.25, "VASP_eV": 2.26, "difference_as_percent": 0.5}}}, "DD-RSH-CAM": {"method": {"name": "DD-RSH-CAM supercell at one k-point, with the atoms relaxed from where r²SCAN left them after a search in PBEsol, and also from where the other hybrid did, and from the structures that were supplied afterwards, and corrected for its size, with r²SCAN's changes of energy in a larger supercell of 168 atoms", "program": "Our DFT code, after the semilocal runs in VASP 6.6.1, with our own scripts for the search, the relaxations and the size correction", "known_error": "As it's run here, against 9 measured levels of interstitials (all in Si or Ge), this method was 0.23 eV off on average, or 20% of the gap (54% at worst), and mostly too high, where guessing mid-gap is 26% off. Any that it didn't find in the gap (2) count as at its edge. That missed our pass mark, since it lacked over a fifth of the levels. It gave no value for 1 more. The tests of the method as it's run here weren't blind: the calculation, and our rules for which values count, were refined after results on those cases had been seen, though nothing was fitted to them."}, "values": {"host_band_gap_eV": 7.26, "stable_charges": [2, 1, -3], "further_charges_may_be_stable": true, "transition_levels": [{"charges": "+2/+1", "above_valence_band_eV": 2.85, "below_conduction_band_eV": 4.42}, {"charges": "+1/-3", "above_valence_band_eV": 6.05, "below_conduction_band_eV": 1.21}]}, "second_code": {"method": "For a random sample, VASP repeated this study in DD-RSH-CAM with its own PAW files, from the same structures of r²SCAN's and those that were supplied, which it relaxed. It shares the host's gap, the step from the supercell's k-point to the valence-band top, the permittivity and r²SCAN's changes in a larger supercell. It tried only the spins that those structures had, and made no search for a lower state.", "levels_above_valence_band": {"(+2/+1)": {"dft_eV": 2.85, "VASP_eV": 2.8, "difference_as_percent_of_the_gap": -0.7}, "(+1/−3)": {"dft_eV": 6.05, "VASP_eV": 6.08, "difference_as_percent_of_the_gap": 0.3}}}}}, "formation_energy_from_the_elements_in_mid_gap": {"about": "The guest comes from its element at 0 K, and any atom that it replaces returns to its own, so no compound limits their chemical potentials. The Fermi level is in the middle of HSE06's gap, and each method has its own lowest charge there. The elements have r²SCAN's structures and magnetic orders in each method, but for weak moments and moves worth under 0.05 eV, and any change that r²SCAN found in a larger supercell is added in each. Unless it's noted otherwise, the r²SCAN and rev-vdW-DF2 values are VASP's, shifted by our DFT code's difference from it on single points in r²SCAN. The HSE06 value comes from the same code and supercells as its levels, with no dispersion forces. The rev-vdW-DF2 value comes from single points in VASP on r²SCAN's structures and spins, at each charge within 0.5 eV of the lowest in r²SCAN. HSE06's and rev-vdW-DF2's formation energies haven't been checked against measurements. HSE06's value rests on elemental Cr, and a hybrid is poorly suited to a magnetic metal.", "r²SCAN": {"program": "VASP, shifted towards our DFT code", "charge": 1, "energy_eV": 2.73}, "HSE06": {"program": "our DFT code", "charge": 1, "energy_eV": 2.25, "by_charge_with_fermi_level_at_valence_band_top_eV": {"+2": -2.84, "+1": -0.82, "−3": 19.75}}, "rev-vdW-DF2": {"program": "VASP, shifted towards our DFT code", "charge": 1, "energy_eV": 3.25}, "agreement": {"on_the_sign": "they agree", "spread_eV": 1.0, "spread_as_percent_of_the_mean_size": 36}}, "explaining_quantities": {"about": "These are for the first supercell, and the charges that came out stable, except those whose energy is only an estimate. Each functional relaxes from the last one's structure, and stops once it's predicted to gain under 8 meV more (16 in r²SCAN, after its first step), so distances may be a few hundredths of an Å off its own minimum, or still the last one's. One k-point can split bonds that should be equal, by as much as 6% for a soft centre in a narrow gap, and so a splitting of that size doesn't show a real distortion. A guest's move off its site may be false too. Orbitals are Kohn–Sham ones at the supercell's one k-point, which misses the band edges, and count from that functional's own valence-band top with no correction for the cell's charge, so they aren't transition levels. The nearest atoms needn't all be bonded.", "host_band_edges_on_r²SCAN's_structure_with_the_mean_potentials_aligned": {"r²SCAN": {"valence_band_top_eV": 0.0, "conduction_band_bottom_eV": 5.33}, "HSE06": {"valence_band_top_eV": -0.71, "conduction_band_bottom_eV": 5.42}}, "host_static_permittivity_in_r²SCAN_principal_values": [7.6, 7.8, 7.8], "r²SCAN": {"moments_and_shares": "within VASP's atomic spheres", "by_charge": {"+3": {"nearest_atoms_Å": {"N": [2.06, 2.1, 2.13, 2.15, 2.35], "Si": [2.44]}, "largest_move_of_a_host_atom_Å": 0.21, "the_cell's_moment_μB": 3, "moment_on_the_guest_μB": 2.74, "highest_filled_orbital": {"eV": -0.22, "percent_on_the_guest": 0}, "lowest_empty_orbital": {"eV": 0.69, "percent_on_the_guest": 75}}, "+2": {"nearest_atoms_Å": {"N": [2.14, 2.22, 2.28, 2.42, 2.65], "Si": [2.56]}, "largest_move_of_a_host_atom_Å": 0.15, "the_cell's_moment_μB": 4, "moment_on_the_guest_μB": 3.38, "highest_filled_orbital": {"eV": 0.41, "percent_on_the_guest": 83}, "lowest_empty_orbital": {"eV": 2.01, "percent_on_the_guest": 82}}, "+1": {"nearest_atoms_Å": {"N": [2.26, 2.58, 2.58, 2.6, 2.65, 2.67, 2.67]}, "largest_move_of_a_host_atom_Å": 0.06, "the_cell's_moment_μB": 5, "moment_on_the_guest_μB": 3.9, "highest_filled_orbital": {"eV": 2.38, "percent_on_the_guest": 90}, "lowest_empty_orbital": {"eV": 5.26, "percent_on_the_guest": 27}}, "-3": {"nearest_atoms_Å": {"Si": [2.24, 2.32, 2.48, 2.61, 2.78], "N": [2.26, 2.27, 2.34]}, "largest_move_of_a_host_atom_Å": 1.63, "the_cell's_moment_μB": 3, "moment_on_the_guest_μB": 2.6, "highest_filled_orbital": {"eV": 2.36, "percent_on_the_guest": 73}, "lowest_empty_orbital": {"eV": 4.45, "percent_on_the_guest": 73}}}}, "HSE06": {"moments_and_shares": "Hirshfeld's and Voronoi's, in our DFT code", "by_charge": {"+2": {"nearest_atoms_Å": {"N": [2.13, 2.22, 2.28, 2.43, 2.65], "Si": [2.58]}, "largest_move_of_a_host_atom_Å": 0.15, "the_cell's_moment_μB": 4, "moment_on_the_guest_μB": 3.65, "highest_filled_orbital": {"eV": -0.15, "percent_on_the_guest": 15}, "lowest_empty_orbital": {"eV": 3.56, "percent_on_the_guest": 72}}, "+1": {"no_atom_moved_in_this_functional": true, "nearest_atoms_Å": {"N": [2.27, 2.58, 2.58, 2.6, 2.65, 2.67, 2.67]}, "largest_move_of_a_host_atom_Å": 0.06, "the_cell's_moment_μB": 5, "moment_on_the_guest_μB": 4.33, "highest_filled_orbital": {"eV": 2.16, "percent_on_the_guest": 78}, "lowest_empty_orbital": {"eV": 6.16, "percent_on_the_guest": 15}}, "-3": {"nearest_atoms_Å": {"N": [2.25, 2.27, 2.34], "Si": [2.25, 2.33, 2.49, 2.61, 2.81]}, "largest_move_of_a_host_atom_Å": 1.63, "the_cell's_moment_μB": 3, "moment_on_the_guest_μB": 2.98, "highest_filled_orbital": {"eV": 2.65, "percent_on_the_guest": 31}, "lowest_empty_orbital": {"eV": 5.67, "percent_on_the_guest": 37}}}}, "DD-RSH-CAM": {"moments_and_shares": "Hirshfeld's and Voronoi's, in our DFT code", "by_charge": {"+2": {"nearest_atoms_Å": {"N": [2.14, 2.23, 2.3, 2.45, 2.65], "Si": [2.6]}, "largest_move_of_a_host_atom_Å": 0.15, "the_cell's_moment_μB": 4, "moment_on_the_guest_μB": 3.69, "highest_filled_orbital": {"eV": -0.18, "percent_on_the_guest": 0}, "lowest_empty_orbital": {"eV": 5.56, "percent_on_the_guest": 70}}, "+1": {"nearest_atoms_Å": {"N": [2.28, 2.58, 2.58, 2.6, 2.66, 2.67, 2.68], "Si": [2.85]}, "largest_move_of_a_host_atom_Å": 0.06, "the_cell's_moment_μB": 5, "moment_on_the_guest_μB": 4.41, "highest_filled_orbital": {"eV": 1.81, "percent_on_the_guest": 77}, "lowest_empty_orbital": {"eV": 7.3, "percent_on_the_guest": 13}}, "-3": {"nearest_atoms_Å": {"N": [2.27, 2.3, 2.35], "Si": [2.27, 2.36, 2.55, 2.63]}, "largest_move_of_a_host_atom_Å": 1.62, "the_cell's_moment_μB": 3, "moment_on_the_guest_μB": 3.42, "highest_filled_orbital": {"eV": 3.18, "percent_on_the_guest": 22}, "lowest_empty_orbital": {"eV": 6.76, "percent_on_the_guest": 25}}}}}, "structure": {"host": {"relaxed_in": "r²SCAN", "relaxed_by": "our DFT code", "cell": {"a": 7.753, "c": 5.62}, "sites": [["Si", "6c", 0.082, 0.5124, 0], ["Si", "6c", 0.0863, 0.8328, 0.2922], ["N", "2a", 0, 0, 0.2929], ["N", "2b", "1/3", "2/3", 0.9444], ["N", "6c", 0.0034, 0.6852, 0.0387], ["N", "6c", 0.0456, 0.3902, 0.2727]], "starting_structure": "a calculated one from the Materials Project"}, "defect_in_r²SCAN": {"supercell_vectors_Å": [[3.876, -6.714, 5.62], [-7.753, 0.0, 5.62], [-3.876, -6.714, -5.62]], "the_16_nearest_atoms_from_the_guest_by_charge_Å": {"+3": [["N", 0.43, 0.59, 1.93], ["N", -2.03, 0.5, -0.19], ["N", -0.56, -1.8, 1.0], ["N", -0.53, -1.23, -1.67], ["N", 1.77, -1.54, -0.22], ["Si", 0.23, -2.37, -0.53], ["Si", 0.26, -1.12, 2.45], ["Si", -2.17, -0.5, -1.68], ["Si", -1.85, 2.28, -0.45], ["N", -0.65, 2.41, -1.7], ["Si", -0.93, 1.68, 2.39], ["N", 2.6, 0.7, -1.72], ["N", -1.23, 2.78, 1.1], ["Si", 2.7, -1.03, -1.64], ["Si", -3.11, 0.09, 1.23], ["Si", 2.06, 1.28, 2.35]], "+2": [["N", 0.24, -0.36, 2.1], ["N", -0.72, 1.47, -1.5], ["N", -2.27, -0.27, -0.03], ["N", 1.6, 1.81, -0.04], ["Si", 0.02, 2.55, -0.28], ["N", -0.76, 2.2, 1.26], ["N", -0.88, -2.19, -1.54], ["Si", -2.34, 0.74, -1.48], ["N", 2.39, -0.44, -1.54], ["Si", -2.07, -2.02, -0.28], ["Si", 0.03, 1.37, 2.57], ["N", 1.49, -2.7, -0.06], ["Si", -1.12, -1.42, 2.55], ["N", -1.44, -2.53, 1.26], ["Si", 2.51, 1.3, -1.46], ["Si", 2.81, -1.59, -0.28]], "+1": [["N", 0.01, 0.0, 2.26], ["N", -1.12, -1.82, -1.44], ["N", -1.0, 1.9, -1.44], ["N", 2.16, -0.07, -1.44], ["N", -2.64, 0.1, 0.04], ["N", 1.26, -2.35, 0.04], ["N", 1.43, 2.26, 0.03], ["Si", -2.32, -1.61, -0.18], ["Si", -0.21, 2.83, -0.18], ["Si", 2.58, -1.22, -0.18], ["N", -1.69, -2.17, 1.36], ["N", -1.01, 2.56, 1.36], ["N", 2.74, -0.39, 1.36], ["Si", -2.57, 1.11, -1.36], ["Si", 0.34, -2.79, -1.36], ["Si", 2.27, 1.68, -1.36]], "-3": [["Si", -1.57, -0.43, -1.55], ["N", 0.33, -1.41, -1.73], ["N", 0.25, -2.01, 1.03], ["Si", -0.97, 2.07, -0.43], ["N", 1.2, 0.51, 1.94], ["Si", -2.28, 0.05, 0.97], ["Si", 1.09, -2.31, -0.53], ["Si", -0.22, 1.56, 2.3], ["Si", 1.03, -1.18, 2.36], ["N", -1.46, 0.43, 2.63], ["N", -2.96, 0.15, -0.7], ["N", -0.4, 2.81, 1.11], ["N", 0.07, 2.58, -1.81], ["N", 2.72, -1.77, -0.27], ["Si", -1.35, -2.77, 1.09], ["N", -2.65, -1.7, 1.19]]}}}, "notes": {"on all the methods": ["Charges from +4 to −4 were calculated, in a supercell of 84 atoms whose images lie 9.6 Å apart. There, at one mean-value k-point, away from Γ, VASP relaxed 178 defect structures with PBEsol, and then, with r²SCAN, the best at each charge that the defect held. A relaxation stops, often at its first step in the second functional, once it is predicted to gain under 4 meV more in the first or 8 meV in the second (16 after its first step), and that gain is counted. One that runs out of steps may have up to 50 meV left. The size correction (after Kumagai and Oba) uses a static permittivity of 7.6 to 7.8 by axis. Of the structures in PBEsol, 76 began from random places, at charges of +3, +2, +1, 0, −1, −2 and −3. Where PBEsol left other forms near the best there, the lowest few were relaxed in r²SCAN too. Last, 20 in PBEsol began from the best structure of a nearby charge, which led to a lower state at a charge of 0. That stage, with its finds carried to nearby charges, lowered the first supercell's own state by 0.09 eV at 0. Since the first supercell's size can decide between close structures, one more of them, at a charge of −3, was relaxed in r²SCAN in a larger one too. No clearly lower state came of that. After all that, one more structure was supplied, since other runs of ours suggested a lower state or a further stable charge. At −3 there was one that we had relaxed from HSE06's structure in a first pass. That one was relaxed in r²SCAN in the first supercell and, if it was sound there, in the larger one, which decides. That lowered r²SCAN's own state by 1.07 eV at −3. No such find was supplied at other charges, whose changes in the larger supercell stay as they were.", "The search was cut short on the side of more negative charges, so one that isn't counted may be stable near the conduction band.", "But for what was supplied, only its likeliest places and some random ones were calculated, so a lower one may have been missed.", "A guest that takes a host atom's site, and leaves that atom between the others, can count as this defect too, but the search often misses such forms. The values aren't compared with those of the two as separate defects, which may cost less.", "Only the nearest neighbours are listed, so longer bonds may be left out.", "Every value leaves out spin–orbit coupling, which in r²SCAN hardly changes the host's gap.", "The host was relaxed with its symmetry kept. On a coarser k-mesh that both codes took, VASP's gap with the supercell's PAW files differs from our DFT code's in HSE06 by +0.006 eV (+0.1%), and in DD-RSH-CAM by +0.043 eV (+0.6%). The conduction-band bottom is set by our DFT code's gap, so depths below it from VASP's cells would change by as much against VASP's own.", "DD-RSH-CAM's share of exact exchange comes from the electronic permittivity in r²SCAN, and wasn't made self-consistent. Fitted to the screening in the random-phase approximation on r²SCAN's bands, its inverse range is 1.46 Å⁻¹.", "The search can still miss a lower structure. In 91 settled defects of a random sample, twelve further random starting structures at each charge that they held lowered the least energy at some Fermi level by over 0.1 eV in 11, in r²SCAN's first supercell. The median of those falls was 0.4 eV (17% of the gap), and the largest 1.9 eV. Counting unstable charges too, 27 of 424 states fell by over 0.1 eV. This record's values include no such further random structures.", "At a charge of 0, the search's last stage replaced its earlier state, for a gain of under 0.5 eV. That earlier state could still be the lower in a larger supercell or a hybrid.", "To scale any error here, 0.1 eV is 1.6% of this crystal's gap in HSE06. The tests and other runs of ours that the methods' notes cite mostly used earlier builds of the programs."], "on r²SCAN": ["At a charge of +4, HSE06's search found another spin lower, by up to 3.06 eV. That may not have been run or counted in r²SCAN, so its energy there may be too high, and a level wrong or missing.", "Aligned by the mean electrostatic potential, HSE06's valence-band top lies 0.71 eV below r²SCAN's, and its conduction-band bottom 0.09 eV above r²SCAN's, whose gap is 5.33 eV with the supercell's settings. Unless it is said below, a deep level stays put while those edges move, so its depth changes by that edge's shift.", "With r²SCAN, VASP also relaxed the states that are stable or nearly so in a larger supercell, of 168 atoms whose images lie 13.4 Å apart, and corrected them likewise. That changed their energies by +0.04 eV at +3, +0.04 eV at +2, 0.00 eV at +1, 0.00 eV at 0, +0.09 eV at −1, −0.02 eV at −2 and +0.28 eV at −3. The results include those changes, while the structures and the relaxation that follows a capture are the first cell's. Any other charge takes the change of the nearest one that was repeated. Counting from the valence-band top, the first cell alone gave (+3/+2) at 0.10 eV; (+2/+1) at 2.11 eV; (+1/−3) at 5.09 eV.", "The level (+1/−3) takes more than one electron at once (negative U), and there the charge 0 lies 0.19 eV higher, −1 lies 0.30 eV higher and −2 lies 0.64 eV higher.", "At a charge of +3, with three unpaired electrons and 93% of the atoms' spin on one Cr, it has 5 N at 2.06 to 2.35 Å and 1 Si at 2.44 Å. At a charge of +2, with four unpaired electrons and 95% of the atoms' spin on one Cr, it has 4 N at 2.14 to 2.42 Å and 1 Si at 2.56 Å. At a charge of +1, with five unpaired electrons and 96% of the atoms' spin on one Cr, it has 7 N at 2.26 to 2.67 Å. At a charge of −3, with three unpaired electrons and 90% of the atoms' spin on one Cr, it has 4 Si at 2.24 to 2.61 Å and 3 N at 2.26 to 2.34 Å, and one N atom has moved 1.6 Å away from it.", "At a charge of +2 the defect can capture an electron from the conduction-band bottom, which frees 4.06 eV. The atoms then move, by 3.4 amu^½ Å in mass-weighted distance, and give 1.03 eV to phonons, so the emission peaks at 3.03 eV. Of that relaxation, 0.23 eV is the correction for the cell's size, mostly for the ions' polarisation beyond it. The motion and its forces are only those within the cell. By the forces that set off that motion, the phonons' mean energy is 64 meV, and so the Huang–Rhys factor is 16. That makes the band 0.60 eV wide at half its height in the cold, and 0.66 eV at 300 K. The two states' parabolas cross 2.2 eV up, which is the classical barrier to capture without light. Any error in HSE06's gap passes into these energies. Stiff modes rule the phonons' mean energy, so the Huang–Rhys factor is a lower bound. This isn't the light of a transition within Cr's own d or f shells, which wasn't calculated. The electron is taken from its band's edge, though by this method it first traps itself in this crystal, by 0.35 eV, which would lower the zero-phonon line by as much. In our tests of an earlier version of this method in GaN, emission peaks were 0.15 to 0.9 eV too low, or 4 to 26% of its gap.", "At a charge of +2 at least one starting structure didn't settle, or moved atoms too far out for this cell, and is left out. Where Cr has a partly filled d or f shell, its levels are less sure, since r²SCAN misplaces such a shell. That near the valence-band top, and at so high a charge, (+3/+2) may not lie in the gap at all, given the error of the correction for the cell's size.", "With the Fermi level at the valence-band top, the formation energy is 28.00 eV at a charge of −4. By these runs that charge is never stable, and in a larger cell the defect may not keep it.", "No formation energy is given at a charge of +4, where the spin that lay lowest in PBEsol had some of its charge in a band, so that the one that was kept may be an excited state.", "With the Fermi level less than 1.21 eV above the valence-band top its energy is below zero, so it would form until it had pushed the Fermi level back.", "The size correction reaches 3.0 eV in the first supercell, so the energy at a charge of +3 is less sure. The level (+3/+2) lies inside r²SCAN's own valence band, and would leave the gap if it moved with that edge to HSE06's. By this method, the last hole at a charge of +3 is bound hardly more deeply, if at all, than one that traps itself in the perfect crystal, which gains perhaps 0.29 eV with its self-interaction avoided. So it may belong or pass to the host, and that charge may not be stable. HSE06 often makes so wide a gap too narrow, by a few tenths of an eV or, in the widest, by over 2 eV, so levels may lie further from one edge or both than is given, and one just inside the true gap may be missed. The edges' error also passes into the formation energies of charged states, and of those with a shallow or localised carrier.", "The chemical potentials rest on energies at 0 K in r²SCAN, by our DFT code, of the elements, the host and any competing phases, each relaxed within its symmetry and searched for lower magnetic states in small cells. Those phases were picked from lists of known and predicted crystals by earlier calculations and learned potentials' estimates, so one may have been missed. Unmeasured cells that seem to be only the host with a little of the guest weren't counted."], "on HSE06": ["Our DFT code then relaxed the perfect cell and 15 of the defect's structures in HSE06, on the same lattice. The perfect cell's atoms moved by up to 0.01 Å, which gained 0.01 eV, and the defect's structures were given the same moves beforehand. The valence-band top and the gap of 6.13 eV are HSE06's by our DFT code for the crystal's own cell, whose atoms were relaxed likewise, but on a k-mesh and with its symmetry kept. That hardly changed the gap.", "At each structure's end our DFT code searched for a lower electronic state, with the net spin free. The atoms were held in that search, so it can miss a state that is lower only once they have moved. At a charge of +4 the state that counts is that search's, with two unpaired electrons, and lies 3.06 eV below the state with no net spin from which the search began, which is part of its gain on relaxing.", "At a charge of −2 the defect was also relaxed from the structure and spin that it has in DD-RSH-CAM, which gave no clearly lower state that it holds tightly. At a charge of −3 the defect was also relaxed from the structure and spin that it has in DD-RSH-CAM, which gave the state that counts, whose gain on relaxing is from there. Last, this hybrid relaxed the defect straight from each supplied structure. At −3 that gave no clearly lower state that is counted.", "With r²SCAN, VASP also relaxed the states that are stable or nearly so in a larger supercell, of 168 atoms whose images lie 13.4 Å apart, and corrected them likewise. That changed their energies by +0.04 eV at +3, +0.04 eV at +2, 0.00 eV at +1, 0.00 eV at 0, +0.09 eV at −1, −0.02 eV at −2 and +0.28 eV at −3. HSE06 wasn't run in that cell, and its energies at those charges are given the same changes. Any other charge takes the change of the nearest one that was repeated.", "As the Fermi level rises through the gap, the defect's charge goes from +2 to +1, then −3. (+2/+1) lies 2.02 eV above the valence-band top and 4.11 eV below the conduction-band bottom. (+1/−3) lies 5.14 eV above the valence-band top and 0.99 eV below the conduction-band bottom. It takes more than one electron at once (negative U), and there the charge 0 lies 0.26 eV higher, −1 lies 0.21 eV higher and −2 lies 0.46 eV higher.", "Counting from the valence-band top, the study from r²SCAN's energies, in the same gap, has (+3/+2) at 0.09 eV; (+2/+1) at 2.08 eV; (+1/−3) at 5.16 eV.", "At a charge of +2, with four unpaired electrons and 91% of the atoms' spin on one Cr, it has 4 N at 2.13 to 2.43 Å and 1 Si at 2.58 Å. At a charge of +1, with five unpaired electrons and 87% of the atoms' spin on one Cr, it has 7 N at 2.27 to 2.67 Å. At a charge of −3, with three unpaired electrons and 84% of the atoms' spin on one Cr, it has 4 Si at 2.25 to 2.61 Å and 3 N at 2.25 to 2.34 Å, and one N atom has moved 1.6 Å away from it.", "The defect's own relaxation in HSE06 gained 3.32 eV at +4, 0.01 eV at +3, 0.01 eV at +2, 0.00 eV at +1, 0.06 eV at 0, 0.01 eV at −1, 0.30 eV at −2, 0.05 eV at −3 and 0.02 eV at −4.", "At a charge of +2 the defect can capture an electron from the conduction-band bottom, which frees 4.11 eV. The atoms then move, by 3.3 amu^½ Å in mass-weighted distance, and give 1.08 eV to phonons, so the emission peaks at 3.02 eV. Of that relaxation, 0.23 eV is the correction for the cell's size, mostly for the ions' polarisation beyond it. The motion and its forces are only those within the cell. By the forces that set off that motion, the phonons' mean energy is 67 meV, and so the Huang–Rhys factor is 16. That makes the band 0.63 eV wide at half its height in the cold, and 0.68 eV at 300 K. The two states' parabolas cross 2.1 eV up, which is the classical barrier to capture without light. Any error in HSE06's gap passes into these energies. Stiff modes rule the phonons' mean energy, so the Huang–Rhys factor is a lower bound. This isn't the light of a transition within Cr's own d or f shells, which wasn't calculated. This hybrid's light, as it's calculated here, wasn't checked against measurement.", "At a charge of +2 at least one starting structure didn't settle, or moved atoms too far out for this cell, and is left out. Where Cr has a partly filled d or f shell, its levels are less sure, since its starting structures and spins come mostly from semilocal functionals, and a hybrid too can misplace such a shell.", "HSE06 often makes so wide a gap too narrow, by a few tenths of an eV or, in the widest, by over 2 eV, so levels may lie further from one edge or both than is given, and one just inside the true gap may be missed."], "on DD-RSH-CAM": ["Our DFT code then relaxed the perfect cell and 16 of the defect's structures in DD-RSH-CAM, on the same lattice. The perfect cell's atoms moved by up to 0.02 Å, which gained 0.04 eV, and the defect's structures were given the same moves beforehand. The valence-band top and the gap of 7.26 eV are DD-RSH-CAM's by our DFT code for the crystal's own cell, whose atoms were relaxed likewise, but on a k-mesh and with its symmetry kept. That widened the gap by 0.02 eV. DD-RSH-CAM's share of exact exchange falls from 100% at short range to 25% at long range, which is the inverse of the crystal's electronic permittivity, and is half way between at 0.3 Å.", "At each structure's end our DFT code searched for a lower electronic state, with the net spin free. The atoms were held in that search, so it can miss a state that is lower only once they have moved. At a charge of +4 the state that counts is that search's, with two unpaired electrons, and lies 4.17 eV below the state with no net spin from which the search began, which is part of its gain on relaxing. At a charge of −4 the state that counts is that search's, with opposed moments and no net spin, and lies 1.25 eV below the state with no net spin from which the search began, which is part of its gain on relaxing.", "At a charge of −2 the defect was also relaxed from the structure and spin that it has in HSE06, which gave no clearly lower state that it holds tightly. At a charge of −3 the defect was also relaxed from the structure and spin that it has in HSE06, which gave no clearly lower state that it holds tightly. Last, this hybrid relaxed the defect straight from each supplied structure. At −3 that gave no clearly lower state that is counted.", "With r²SCAN, VASP also relaxed the states that are stable or nearly so in a larger supercell, of 168 atoms whose images lie 13.4 Å apart, and corrected them likewise. That changed their energies by +0.04 eV at +3, +0.04 eV at +2, 0.00 eV at +1, 0.00 eV at 0, +0.09 eV at −1, −0.02 eV at −2 and +0.28 eV at −3. DD-RSH-CAM wasn't run in that cell, and its energies at those charges are given the same changes. Any other charge takes the change of the nearest one that was repeated.", "It takes more than one electron at once (negative U), and there the charge 0 lies 0.28 eV higher, −1 lies 0.04 eV higher and −2 lies 0.26 eV higher.", "Counting from the valence-band top, the study from r²SCAN's energies, in HSE06's gap of 6.1 eV, has (+3/+2) at 0.09 eV; (+2/+1) at 2.08 eV; (+1/−3) at 5.16 eV. That puts (+3/+2) 6.04 eV, (+2/+1) 4.06 eV and (+1/−3) 0.98 eV below HSE06's conduction-band bottom.", "At a charge of +2, with four unpaired electrons and 92% of the atoms' spin on one Cr, it has 4 N at 2.14 to 2.45 Å and 1 Si at 2.60 Å. At a charge of +1, with five unpaired electrons and 88% of the atoms' spin on one Cr, it has 7 N at 2.28 to 2.68 Å. At a charge of −3, with three unpaired electrons and 82% of the atoms' spin on one Cr, it has 4 Si at 2.27 to 2.63 Å and 3 N at 2.27 to 2.35 Å, and one N atom has moved 1.6 Å away from it.", "The defect's own relaxation in DD-RSH-CAM gained 4.66 eV at +4, 0.03 eV at +3, 0.02 eV at +2, 0.01 eV at +1, 0.12 eV at 0, 0.03 eV at −1, 0.50 eV at −2, 1.16 eV at −3 and 2.30 eV at −4.", "Of that relaxation, 0.24 eV is the correction for the cell's size, mostly for the ions' polarisation beyond it. The motion and its forces are only those within the cell. By the forces that set off that motion, the phonons' mean energy is 71 meV, and so the Huang–Rhys factor is 16. That makes the band 0.66 eV wide at half its height in the cold, and 0.71 eV at 300 K. The two states' parabolas cross 2.4 eV up, which is the classical barrier to capture without light. Any error in DD-RSH-CAM's gap passes into these energies. Stiff modes rule the phonons' mean energy, so the Huang–Rhys factor is a lower bound. This isn't the light of a transition within Cr's own d or f shells, which wasn't calculated. This hybrid's light, as it's calculated here, wasn't checked against measurement.", "At a charge of +2 at least one starting structure didn't settle, or moved atoms too far out for this cell, and is left out. Where Cr has a partly filled d or f shell, its levels are less sure, since its starting structures and spins come mostly from semilocal functionals, and a hybrid too can misplace such a shell."]}, "run_times": ["HSE06 single point, with a search for lower states, in our DFT code, 2 runs (84 to 85 atoms): 182 to 607 s each on 8 vCPUs (AMD EPYC, Intel Xeon).", "HSE06 relaxation, with a search for lower states, in our DFT code, 16 runs (84 to 85 atoms): 106 to 2,498 s each on 8 vCPUs (AMD EPYC, Intel Xeon).", "HSE06 band edges of the host in our DFT code (28 atoms): 16 s on 16 vCPUs (AMD EPYC).", "HSE06 relaxation of the host's own cell in our DFT code (28 atoms): 45 s on 8 vCPUs (AMD EPYC).", "HSE06 band edges of the host in our DFT code (28 atoms): 135 s on 8 vCPUs (Intel Xeon).", "DD-RSH-CAM single point, with a search for lower states, in our DFT code, 2 runs (84 to 85 atoms): 237 to 346 s each on 8 vCPUs (AMD EPYC).", "DD-RSH-CAM relaxation, with a search for lower states, in our DFT code, 18 runs (84 to 85 atoms): 117 to 13,469 s each on 8 vCPUs (AMD EPYC, Intel Xeon).", "DD-RSH-CAM band edges of the host in our DFT code (28 atoms): 34 s on 16 vCPUs (AMD EPYC).", "DD-RSH-CAM relaxation of the host's own cell in our DFT code (28 atoms): 90 s on 8 vCPUs (AMD EPYC).", "DD-RSH-CAM band edges of the host in our DFT code (28 atoms): 92 s on 8 vCPUs (AMD EPYC).", "HSE06 single point of a reference in our DFT code (2 atoms): 151 s on 8 vCPUs (Intel Xeon).", "r²SCAN single point, with a search for lower states, in our DFT code, 5 runs (84 to 85 atoms): 33 to 109 s each on 8 vCPUs (AMD EPYC, Intel Xeon).", "r²SCAN single point of a reference in our DFT code (2 atoms): 21 s on 8 vCPUs (Intel Xeon)."]}